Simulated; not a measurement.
{"formula": "La3Rh4P4", "space_group": "Immm", "property": "optical response and colour of a metal", "method": {"name": "r²SCAN", "program": "dft", "known_error": "In our tests on 21 metals, its reflectance near 633 nm missed the measured one by 4 percentage points in the median, but by 19 to 28 in copper, TiN and AuAl₂, and in an earlier test by 38 in VN."}, "notes": ["The spectrum is that of independent particles, without local fields or spin–orbit coupling. The free electrons' damping isn't calculated, but taken as 0.1 eV. The transitions between bands are smeared by 0.1 eV, and their lifetimes, which would smooth peaks and dips, are left out.", "A reflectance is a flat surface's at normal incidence, and the colour is that of its mirror reflection in daylight. They and ε are means over polarisations. The film is free-standing and has that mean ε, and the sunlight is AM1.5G. The sphere is far smaller than the wavelength, and a value for a range is a mean over photon energy. The dip is the lowest clear local minimum from 390 to 750 nm, and its place is only rough.", "r²SCAN misplaces the f levels of La, so the transitions from or to them are unreliable.", "The lowest plasmon is taken as the first energy at which ε₁ rises through zero with an ε₂ under 2, or under 5 if that zero is sharp. The strongest peak of energy loss can lie far higher. Over 8 eV ε₁ often grazes zero, so the plasmon can be many eV wide, and another zero could have counted. Its energy hasn't been tested against measurement."], "structure": {"cell": {"a": 4.073, "b": 4.112, "c": 24.461}, "sites": [["La", "2a", 0, 0, 0], ["La", "4j", 0.5, 0, 0.3548], ["Rh", "4i", 0, 0, 0.2475], ["Rh", "4j", 0.5, 0, 0.0976], ["P", "4i", 0, 0, 0.4509], ["P", "4j", 0.5, 0, 0.1946]], "relaxed_in": "r²SCAN", "starting_structure": "a calculated one from the Open Quantum Materials Database"}, "values": {"unscreened_plasma_energy_of_free_electrons_eV": 2.34, "least_unscreened_plasma_energy_over_polarisations_eV": 2.22, "polarisation_of_plasmon_and_onset": "along b", "lowest_plasmon_eV": 15.57, "interband_onset_eV": null, "reflectance_percent": {"450 nm": 44, "550 nm": 44, "633 nm": 49, "650 nm": 48}, "permittivity_at_633_nm": {"ε1": 9.3, "ε2": 20}, "dip_in_reflectance": {"wavelength_nm": 740, "reflectance_percent": 44}, "interband_ε2": {"0.5 eV": 32, "0.75 eV": 26, "1 eV": 20, "1.25 eV": 16, "1.5 eV": 17, "2 eV": 20, "3 eV": 14, "5 eV": 8.7}, "colour_CIELAB": {"L*": 73, "a*": 3, "b*": 1, "C*": 3}, "sunlight_absorbed_by_an_opaque_piece_percent": 53, "daylight_through_a_10_nm_film_percent": 27, "width_of_hyperbolic_range_eV": 0.0, "absorption_of_a_small_sphere_in_water_um2_per_um3": {"400 to 700 nm": 12, "700 to 1350 nm": 5.3}, "mean_interband_ε2_from_800_to_2500_nm": 22}, "ground_state": {"method": "r²SCAN", "program": "dft", "energy_above_hull_meV_per_atom": 16, "magnetic_order": "none"}, "notes_on_the_results": {"notes": ["The free electrons' plasma energy is 2.34 eV (2.2 along a, 2.5 along b and 2.3 along c). The plasmon is given for light polarised along b, where the crystal conducts best. That polarisation's ε₁ first rises through zero at 0.51 eV, but with an ε₂ of 24 that is too damped to count as a plasmon. The lowest zero that is sharp, or has little loss, is the plasmon at 15.57 eV.", "For light polarised along b, the ε₂ of the transitions between bands is already over 1 at 0.3 eV, the lowest energy that is looked at, so no onset is given. A clear window, in which it stays under 1 just above the plasmon, is looked for only where the plasmon lies under 5 eV.", "At 633 nm, depending on the polarisation, it reflects 46% along a, 50% along b and 51% along c, a contrast of 5 points.", "The absorption of a small sphere of it in water has no strong, clear peak between 0.5 and 5 eV, but rises to 42 μm² per μm³ by 5 eV. The sphere's plasmon needs ε₁ near −3.5 and a small ε₂.", "From 5.93 eV to 6.87 eV, ε₁ is negative for one polarisation and positive for another, and that is the widest of several such stretches. But to count as hyperbolic it has to be larger in size than ε₂ in both, and no such range is 0.05 eV wide. Within that stretch it comes nearest at 6.56 eV, where ε is 1.1 + 7.1i along a, −0.14 + 7.3i along b and −1.5 + 8.1i along c."]}, "run_times": {"this_property": ["r²SCAN single point with independent-particle optics (11 atoms, 288 k-points, 116 empty bands): 71 min on 4 vCPUs (AMD EPYC)."]}}